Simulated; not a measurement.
{"series": "Responses to fields and strains: Fluorite oxides with 3 Co on cation sites and 3 anion vacancies, in a cell of 32 formula units, stress-free", "what_changes": "the host", "about": "These values are gathered from the members' own records, and the series may have further members that aren't given here. A pair of members is compared in the methods that have both. The methods disagree on it if two put it in opposite orders, each by more than any stated margin, and it's otherwise too close to tell if one is within that margin. Signs are counted likewise. A percentage is null where the mean size is within the margin. Agreement between methods doesn't show that they're right.", "quantities": [{"quantity": "the polar phase's mean static permittivity", "methods_and_checks": ["DFT, for one domain at 0 K, from structures that the learned potential PET-MAD proposed. Each functional has its own relaxations. Against measurements, the static permittivity of stress-free cells in r²SCAN+rVV10 had errors of −31 to +145% (8 values) in HfO2 and its alloys and −11 to +27% (6 values) in ZrO2 and its alloys."], "members": [{"member": "Hf0.5Zr0.5O2", "r²SCAN+rVV10": 24.9, "r²SCAN": 24.9, "HSE06": 24.2}, {"member": "HfO2", "r²SCAN+rVV10": 21.7, "r²SCAN": 22.0, "HSE06": 21.5}, {"member": "ZrO2", "note": "Its own record lists a doubt. In PBEsol the polar phase's gap is under 0.6 eV, where a functional's error in the gap can weigh heavily on the responses.", "r²SCAN+rVV10": 23.7, "r²SCAN": 24.2, "PBEsol": 25.1, "HSE06": 23.3}], "agreement": {"margin": 0.2, "all methods": {"on_each_member's_sign": {"agree": 3, "disagree": 0}, "on_each_pair's_order": {"agree": 3, "disagree": 0}}, "r²SCAN against r²SCAN+rVV10": {"on_each_member's_sign": {"agree": 3, "disagree": 0}, "on_each_pair's_order": {"agree": 3, "disagree": 0}, "mean_difference": 0.267, "mean_absolute_difference_as_percent_of_the_mean_size": 1.1, "mean_absolute_difference_in_changes_between_members_as_percent_of_their_mean_size": 15.6}, "HSE06 against r²SCAN+rVV10": {"on_each_member's_sign": {"agree": 3, "disagree": 0}, "on_each_pair's_order": {"agree": 3, "disagree": 0}, "mean_difference": -0.433, "mean_absolute_difference_as_percent_of_the_mean_size": 1.8, "mean_absolute_difference_in_changes_between_members_as_percent_of_their_mean_size": 15.6}}}, {"quantity": "the polar phase's e33, in C/m²", "methods_and_checks": ["DFT, for one domain at 0 K, from structures that the learned potential PET-MAD proposed. Each functional has its own relaxations. Signs are for an axis along the polarisation, as counted from the fluorite structure. This quantity wasn't checked against measurements in HfO2 or ZrO2."], "members": [{"member": "Hf0.5Zr0.5O2", "r²SCAN": -0.84, "HSE06": -0.68}, {"member": "HfO2", "r²SCAN": -0.88, "HSE06": -0.8}, {"member": "ZrO2", "note": "Its own record lists a doubt. In PBEsol the polar phase's gap is under 0.6 eV, where a functional's error in the gap can weigh heavily on the responses.", "r²SCAN": -0.65, "PBEsol": -0.74, "HSE06": -0.63}]}, {"quantity": "the polar phase's d33 with its plane clamped, in pm/V", "methods_and_checks": ["DFT, for one domain at 0 K, from structures that the learned potential PET-MAD proposed. Each functional has its own relaxations. Signs are for an axis along the polarisation, as counted from the fluorite structure. This quantity wasn't checked against measurements in HfO2 or ZrO2."], "members": [{"member": "Hf0.5Zr0.5O2", "r²SCAN": -2.06, "HSE06": -1.51}, {"member": "HfO2", "r²SCAN": -2.21, "HSE06": -1.94}, {"member": "ZrO2", "note": "Its own record lists a doubt. In PBEsol the polar phase's gap is under 0.6 eV, where a functional's error in the gap can weigh heavily on the responses.", "r²SCAN": -1.79, "PBEsol": -2.08, "HSE06": -1.68}]}, {"quantity": "the tetragonal phase's mean static permittivity", "methods_and_checks": ["DFT, for one domain at 0 K, from structures that the learned potential PET-MAD proposed. Each functional has its own relaxations. Against measurements, the static permittivity of stress-free cells in r²SCAN+rVV10 had errors of −31 to +145% (8 values) in HfO2 and its alloys and −11 to +27% (6 values) in ZrO2 and its alloys."], "members": [{"member": "Hf0.5Zr0.5O2", "note": "In every method the tetragonal cell has distorted with the cell's own period, and only 50 to 72% of the Hf and Zr that could have eight bonds keep them. That can halve its permittivity. In PBEsol the tetragonal phase's gap is under 0.6 eV, where a functional's error in the gap can weigh heavily on the responses.", "r²SCAN+rVV10": 31.1, "r²SCAN": 30.8, "PBEsol": 30.5, "HSE06": 29.9}, {"member": "HfO2", "note": "In every method the tetragonal cell has distorted with the cell's own period, and only 39 to 44% of the Hf and Zr that could have eight bonds keep them. That can halve its permittivity. In PBEsol the tetragonal phase's gap is under 0.6 eV, where a functional's error in the gap can weigh heavily on the responses.", "r²SCAN+rVV10": 24.0, "r²SCAN": 24.7, "PBEsol": 25.4, "HSE06": 23.5}, {"member": "ZrO2", "note": "In r²SCAN, PBEsol and HSE06 the tetragonal cell has distorted with the cell's own period, and only 72 to 77% of the Hf and Zr that could have eight bonds keep them. That can halve its permittivity. The other methods are in a less distorted form.", "r²SCAN+rVV10": 32.8, "r²SCAN": 34.9, "HSE06": 33.5}], "agreement": {"margin": 0.3, "all methods": {"on_each_member's_sign": {"agree": 3, "disagree": 0}, "on_each_pair's_order": {"agree": 3, "disagree": 0}}, "r²SCAN against r²SCAN+rVV10": {"on_each_member's_sign": {"agree": 3, "disagree": 0}, "on_each_pair's_order": {"agree": 3, "disagree": 0}, "mean_difference": 0.833, "mean_absolute_difference_as_percent_of_the_mean_size": 3.5, "mean_absolute_difference_in_changes_between_members_as_percent_of_their_mean_size": 27.3}, "HSE06 against r²SCAN+rVV10": {"on_each_member's_sign": {"agree": 3, "disagree": 0}, "on_each_pair's_order": {"agree": 3, "disagree": 0}, "mean_difference": -0.333, "mean_absolute_difference_as_percent_of_the_mean_size": 2.7, "mean_absolute_difference_in_changes_between_members_as_percent_of_their_mean_size": 21.6}, "PBEsol against r²SCAN+rVV10": {"on_each_member's_sign": {"agree": 2, "disagree": 0}, "on_each_pair's_order": {"agree": 1, "disagree": 0}, "mean_difference": 0.4, "mean_absolute_difference_as_percent_of_the_mean_size": 3.6, "mean_absolute_difference_in_changes_between_members_as_percent_of_their_mean_size": 28.2}}}, {"quantity": "the monoclinic phase's mean static permittivity", "methods_and_checks": ["DFT, for one domain at 0 K, from structures that the learned potential PET-MAD proposed. Each functional has its own relaxations. Against measurements, the static permittivity of stress-free cells in r²SCAN+rVV10 had errors of −31 to +145% (8 values) in HfO2 and its alloys and −11 to +27% (6 values) in ZrO2 and its alloys."], "members": [{"member": "Hf0.5Zr0.5O2", "note": "Its own record lists a doubt. In LDA the monoclinic phase's gap is under 0.6 eV, where a functional's error in the gap can weigh heavily on the responses.", "r²SCAN+rVV10": 17.6, "r²SCAN": 18.0, "PBEsol": 18.6, "LDA": 17.9, "HSE06": 17.3}, {"member": "HfO2", "note": "Its own record lists a doubt. In LDA the monoclinic phase's gap is under 0.6 eV, where a functional's error in the gap can weigh heavily on the responses.", "r²SCAN+rVV10": 16.4, "r²SCAN": 16.7, "PBEsol": 17.4, "LDA": 16.8, "HSE06": 16.1}, {"member": "ZrO2", "r²SCAN+rVV10": 18.8, "r²SCAN": 19.1, "PBEsol": 19.7, "HSE06": 18.4}], "agreement": {"margin": 0.2, "all methods": {"on_each_member's_sign": {"agree": 3, "disagree": 0}, "on_each_pair's_order": {"agree": 3, "disagree": 0}}, "r²SCAN against r²SCAN+rVV10": {"on_each_member's_sign": {"agree": 3, "disagree": 0}, "on_each_pair's_order": {"agree": 3, "disagree": 0}, "mean_difference": 0.333, "mean_absolute_difference_as_percent_of_the_mean_size": 1.9, "mean_absolute_difference_in_changes_between_members_as_percent_of_their_mean_size": 4.2}, "PBEsol against r²SCAN+rVV10": {"on_each_member's_sign": {"agree": 3, "disagree": 0}, "on_each_pair's_order": {"agree": 3, "disagree": 0}, "mean_difference": 0.967, "mean_absolute_difference_as_percent_of_the_mean_size": 5.5, "mean_absolute_difference_in_changes_between_members_as_percent_of_their_mean_size": 4.2}, "HSE06 against r²SCAN+rVV10": {"on_each_member's_sign": {"agree": 3, "disagree": 0}, "on_each_pair's_order": {"agree": 3, "disagree": 0}, "mean_difference": -0.333, "mean_absolute_difference_as_percent_of_the_mean_size": 1.9, "mean_absolute_difference_in_changes_between_members_as_percent_of_their_mean_size": 4.2}, "LDA against r²SCAN+rVV10": {"on_each_member's_sign": {"agree": 2, "disagree": 0}, "on_each_pair's_order": {"agree": 1, "disagree": 0}, "mean_difference": 0.35, "mean_absolute_difference_as_percent_of_the_mean_size": 2.1, "mean_absolute_difference_in_changes_between_members_as_percent_of_their_mean_size": 8.3}}}]}